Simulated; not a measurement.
{"formula": "Ag2Au5", "space_group": "C2/c", "property": "Mössbauer parameters", "of": {"nucleus": "197Au"}, "method": {"name": "r²SCAN", "program": "dft", "known_error": "Those of linear gold(I) were 11 to 38% too small, and those of square-planar gold(III) up to 1.9 mm/s off, most of all where the measured one is near zero."}, "notes": ["Spin–orbit coupling is left out, which can move the gradients at and beside Au. In our tests it moved some heavy elements' by next to nothing, and Bi's in Bi₂Se₃ by over half.", "Where the asymmetry is near 1, the signs and Vzz's axis say little."], "caution": "Some of these results are doubtful; see the notes after them.", "structure": {"cell": {"a": 12.933, "b": 5.006, "c": 7.569, "beta": 92.33}, "sites": [["Ag", "8f", 0.0713, 0.1671, 0.1061], ["Au", "4e", 0, 0.6666, 0.25], ["Au", "8f", 0.1422, 0.3334, 0.4634], ["Au", "8f", 0.2133, 0.1668, 0.82]], "relaxed_in": "r²SCAN", "starting_structure": "a calculated one from the Alexandria database"}, "values": {"sites": {"Au1": {"isomer_shift_mm_per_s": null, "quadrupole_splitting_mm_per_s": 0.46, "Vzz_1e21_V_per_m2": 3.75, "asymmetry": 1.0}, "Au2": {"isomer_shift_mm_per_s": null, "quadrupole_splitting_mm_per_s": 0.22}, "Au3": {"isomer_shift_mm_per_s": null, "quadrupole_splitting_mm_per_s": -0.33, "Vzz_1e21_V_per_m2": -2.76, "asymmetry": 0.92, "Vzz_axis": "at 34° to its shortest bond (to Au)"}}}, "ground_state": {"method": "r²SCAN", "program": "dft", "energy_above_hull_meV_per_atom": 13, "magnetic_order": "none"}, "notes_on_the_results": {"notes": ["The parameters are for atoms at rest. Velocities are for the γ ray of 77.3 keV. The splitting has the sign of eQVzz, for the ground level's tabulated quadrupole moment Q of +547 mb (Stone, IAEA, INDC(NDS)-0833, 2021). A site's number counts its element's sites in the structure's order.", "At Au1 the isomer shift comes out as +0.20 mm/s.", "At Au1, a coarser mesh of k-points changes the quadrupole splitting by 0.06 mm/s.", "At Au1 the asymmetry is so near 1 that the quadrupole splitting and Vzz have no sign.", "At Au2 the isomer shift comes out as −0.07 mm/s.", "At Au2, a coarser mesh of k-points changes the quadrupole splitting by 0.06 mm/s.", "So its gradient, in 10²¹ V/m², isn't given as a value: Vzz = +1.92 towards a neighbouring Au and η = 0.67.", "At Au3 the isomer shift comes out as −0.23 mm/s.", "At Au3, a coarser mesh of k-points changes the quadrupole splitting by 0.04 mm/s.", "By Löwdin's projections in the DFT code, Au1's d orbitals hold 9.80 electrons, and dxy + dx²−y² − (dxz + dyz)/2 − dz² is +0.01, with z along the axis of Vzz; Au2's d orbitals hold 9.79 electrons, and dxy + dx²−y² − (dxz + dyz)/2 − dz² is 0.00, with z along the axis of Vzz; Au3's d orbitals hold 9.79 electrons, and dxy + dx²−y² − (dxz + dyz)/2 − dz² is +0.01, with z along the axis of Vzz. These counts move charge from anions to cations, so they compare only between sites with like neighbours, and to about 0.03 electron. A positive imbalance makes Vzz more positive, but uneven p orbitals, which aren't counted, often outweigh it.", "The isomer shift is against a source in Pt, from the density at the nucleus by a straight line that is fitted to the measured shifts of 12 sites. It misses those by nearly a fifth of their range, so the shift isn't given as a value."]}, "run_times": {"this_property": ["r²SCAN single point with electric field gradients (14 atoms, 800 k-points): 2.1 min on 16 vCPUs (Intel Xeon).", "r²SCAN single point with electric field gradients on a coarser k-mesh as a check (14 atoms, 384 k-points): 73 s on 4 vCPUs (Intel Xeon).", "r²SCAN single point (14 atoms, 384 k-points): 51 s on 16 vCPUs (Intel Xeon).", "Together these used 52 vCPU-minutes."]}}